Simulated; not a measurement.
{"formula": "FeTh2S5", "space_group": "C2/c", "property": "lattice thermal conductivity", "of": {"temperature_K": 600}, "method": {"name": "the phonons' Boltzmann equation with three-phonon, four-phonon and isotope scattering but none by spins, and wave-like tunnelling between branches, on forces from r²SCAN", "program": "The DFT code, phono3py 4.13 and FourPhonon 1.3, with our own scripts for the force constants", "known_error": "In our test of r²SCAN near 300 K on 7 crystals with such strongly damped phonons, it was typically a factor of 1.4 from the measured value, and mostly too low. None of those was a metal or a magnet, or held hydrogen."}, "notes": ["The crystal is taken as perfectly ordered, and any mixing of its elements on one kind of site, as in a solid solution, would usually lower the conductivity, and greatly if their masses differ widely.", "The conductivity is a mean over directions, for the perfect lattice as it is at 0 K, whether or not that survives to this temperature.", "The force constants were fitted to the forces in 86 randomly displaced supercells, with Born charges found by perturbation theory with PBEsol+U, on the crystal as relaxed in that, with a U of 3.5 eV on Fe.", "The forces are those of the antiferromagnetic state that was calculated, at 0 K. Heat that the spins carry is left out, and so is their scattering of phonons. That scattering would lower the lattice's part, above all where the spins are disordered. In our test at 300 K, MnF₂, MnO and MnTe, and NiO and Fe₂O₃ with a U, came out at 0.7 to 1.4 times their measured conductivities, but Cr₂O₃ at 3.4 times.", "The strongest bonds set the cubic forces' share, which says little of a loosely held atom.", "The carriers' medians are weighted by the heat that each mode carries, and that of the free path needn't be the product of the other two. These medians follow whichever modes still carry the heat, so more scattering can raise them.", "Branches are counted from the lowest at each wavevector.", "The phonons' mesh has 486 wavevectors, and a listed mode's share of the heat is that of all its equivalent wavevectors together. The modes nearest Γ also stand for the longer waves that the mesh misses, so their shares, and those of the lowest frequencies, depend on the mesh.", "Tunnelling between branches is in the conductivity, and is left out of the shares of the heat and of the medians.", "The heat capacity and the diffusivity too are the vibrations' alone.", "Wavevectors q are in the reciprocal axes of the conventional cell.", "The vibrations are calculated without spin–orbit coupling, which can shift them with such heavy atoms.", "The remaining notes are on the crystal's structure and ground state.", "r²SCAN can choose the wrong magnetic order, or give one to a crystal that really has none."], "caution": "Some of these results are doubtful; see the notes after them.", "structure": {"cell": {"a": 15.027, "b": 6.45, "c": 7.192, "beta": 97.11}, "sites": [["Fe", "4c", 0.25, 0.25, 0], ["Th", "8f", 0.1066, 0.2221, 0.5776], ["S", "4e", 0, 0.0734, 0.25], ["S", "8f", 0.0914, 0.3729, 0.9331], ["S", "8f", 0.2211, 0.0733, 0.3103]], "relaxed_in": "r²SCAN", "starting_structure": "a calculated one from the Materials Project"}, "values": {"conductivity_W_per_m_K": 1.1, "conductivity_by_axis_W_per_m_K": {"a": 1.1, "b": 0.93, "c": 1.2}, "principal_conductivities_W_per_m_K": [0.93, 1.1, 1.2], "isotopically_pure_conductivity_W_per_m_K": 1.1, "conductivity_in_100_nm_grains_W_per_m_K": 0.93, "conductivity_by_axis_within_one_100_nm_grain_W_per_m_K": {"a": 0.98, "b": 0.79, "c": 1.0}, "frequency_below_which_heat_is_carried_in_100_nm_grains_cm-1": {"50%": 42, "90%": 130}, "percent_of_heat_by_the_lowest_three_branches_in_100_nm_grains": 72, "lattice_thermal_diffusivity_mm2_per_s": 0.58, "isochoric_heat_capacity_MJ_per_m3_K": 1.88, "heat_carriers": {"median_free_path_nm": 15, "median_speed_km_per_s": 2.2, "median_lifetime_ps": 5.3, "percent_of_heat_capacity_that_carries_half_the_heat": 0.56}, "frequency_below_which_heat_is_carried_cm-1": {"50%": 39, "90%": 101}, "percent_of_heat_by_frequency_cm-1": {"0 to 25": 30, "25 to 50": 39, "50 to 75": 17, "75 to 100": 4, "100 to 125": 2, "125 to 150": 1, "150 to 175": 1, "175 to 200": 1, "200 to 225": 1, "over 225": 5}, "percent_of_heat_by_branch": {"1": 26, "2": 26, "3": 24, "4": 4, "5": 3, "6": 2, "7 to 48": 14}, "modes_that_carry_the_most_heat": [{"branch": 3, "at": "q = (0, 1/9, 0)", "equivalent_wavevectors": 2, "frequency_cm-1": 22, "speed_km_per_s": 3.8, "lifetime_ps": 28, "percent_of_heat": 4.2}, {"branch": 2, "at": "q = (1/3, 0, 0)", "equivalent_wavevectors": 2, "frequency_cm-1": 20, "speed_km_per_s": 2.7, "lifetime_ps": 26, "percent_of_heat": 2.8}, {"branch": 3, "at": "q = (0, 0, 1/9)", "equivalent_wavevectors": 2, "frequency_cm-1": 24, "speed_km_per_s": 4.5, "lifetime_ps": 14, "percent_of_heat": 2.5}, {"branch": 2, "at": "q = (0, 0, 1/9)", "equivalent_wavevectors": 2, "frequency_cm-1": 15, "speed_km_per_s": 2.8, "lifetime_ps": 35, "percent_of_heat": 2.5}, {"branch": 3, "at": "q = (0, 1/9, 1/9)", "equivalent_wavevectors": 4, "frequency_cm-1": 35, "speed_km_per_s": 4.4, "lifetime_ps": 6.5, "percent_of_heat": 2.2}, {"branch": 3, "at": "q = (1/3, 1/9, 0)", "equivalent_wavevectors": 4, "frequency_cm-1": 42, "speed_km_per_s": 4.2, "lifetime_ps": 5.2, "percent_of_heat": 1.9}, {"branch": 2, "at": "q = (0, 1/9, 1/9)", "equivalent_wavevectors": 4, "frequency_cm-1": 20, "speed_km_per_s": 2.5, "lifetime_ps": 16, "percent_of_heat": 1.9}, {"branch": 3, "at": "q = (1/3, 0, 0)", "equivalent_wavevectors": 2, "frequency_cm-1": 34, "speed_km_per_s": 4.4, "lifetime_ps": 6.7, "percent_of_heat": 1.9}], "heat_capacity_weighted_anharmonic_linewidth_percent_of_frequency": 6.8, "cubic_forces_at_classical_thermal_displacements_percent_of_harmonic": 23, "four_phonon_percent_of_heat_carrying_phonons_scattering": 9, "tunnelling_percent_of_conductivity": 27}, "ground_state": {"method": "r²SCAN", "program": "dft", "energy_above_hull_meV_per_atom": 20, "magnetic_order": "antiferromagnetic"}, "notes_on_the_results": {"notes": ["The direction of the lowest principal value lies along b.", "The conductivity would be 8% higher without four-phonon scattering, and unchanged in the relaxation-time approximation.", "Our own correction for the longest sound waves, which phono3py's mesh samples poorly, gives 11% of the conductivity.", "The grains' walls are taken to scatter every phonon. The conductivity in grains includes 0.29 W/(m K) of tunnelling, which was calculated again with the walls' scattering added to the modes' widths. The values by axis within one grain include tunnelling.", "Tunnelling isn't calculated again for the mean values without four-phonon scattering and with one isotope of each element, but is held at 0.29 W/(m K).", "By the fitted force constants, the lowest optical mode at Γ is 61 cm⁻¹, with 96% of its kinetic energy on Th; and the lowest mode of the waves that double the cell, at q = (1/2, 1/2, 1/2), is 43 cm⁻¹, with 89% of its kinetic energy on Th and 11% on S. A mode can be low because its atoms are heavy, so these shares needn't show which atom is held most loosely.", "At 600 K its phonons are strongly damped. Heat then also shifts their frequencies, which is left out, and can change the value by a third or more.", "A separate calculation of its harmonic spectrum, by frozen waves, found no imaginary mode at its own wavevectors.", "The remaining notes are on the crystal's structure and ground state.", "Without a U, the gap in r²SCAN of a compound with moments on an open d shell can be several times too narrow."]}, "run_times": {"this_property": ["Drawing of randomly displaced supercells: 2 s on 4 vCPUs (AMD EPYC).", "r²SCAN single point, 90 runs (spin-polarised): from 21 s (48 atoms, 2×2×2 k-mesh) to 3.3 min (80 atoms, 2×2×2 k-mesh) on 16 vCPUs, summing to 83 min.", "PBEsol+U single point, 4 runs (16 atoms, spin-polarised): from 12 s (18 k-points, light settings) to 26 s (30 k-points) on 4 vCPUs (AMD EPYC), summing to 73 s.", "PBEsol+U single point (16 atoms, 120 k-points, spin-polarised): 28 s on 16 vCPUs (AMD EPYC).", "PBEsol+U search for the lowest filling of the orbitals, 2 runs (16 atoms, 9 k-points, spin-polarised, light settings): 11 to 43 s each on 4 vCPUs (AMD EPYC).", "PBEsol+U relaxation (16 atoms, 30 k-points, spin-polarised, 6 steps): 22 s on 16 vCPUs (AMD EPYC).", "PBEsol+U single point with band energies, 3 runs (16 atoms, 120 k-points, spin-polarised): from 28 s (bands at 30 k-points) to 45 s (bands at 132 k-points) on 16 vCPUs (AMD EPYC), summing to 1.8 min.", "PBEsol+U DFPT permittivity and Born charges with their ground state (16 atoms, 90 k-points, further k-points of its own for the field's response, spin-polarised): 7.2 min on 16 vCPUs (AMD EPYC).", "phono3py and FourPhonon, phonon Boltzmann transport with three-phonon scattering and randomly sampled four-phonon processes, after a fit of force constants to given forces (16 atoms, 486 three-phonon q-points): 8.2 min on 16 vCPUs (AMD EPYC).", "Together these used 27 vCPU-hours."]}}